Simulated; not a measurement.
{"material": "amorphous HfAl₂O₅", "defect": "Ca in place of Al", "method": "These results are calculated by density functional theory, in the hybrid HSE06 unless a key names another functional. The film is modelled by 6 periodic cells, with no surface, which were chosen from 8 for a low energy and a wide gap. First the learned potential PET-MAD-S 1.6 quenched them from the melt at about 70 K/ps, with springs to keep hot anions from pairing. r²SCAN then aged each by keeping whichever of over 100 local disturbances lowered it, and r²SCAN+rVV10 relaxed it to zero stress. Plain r²SCAN then relaxed its atoms once more. Each site is a random Al atom of a cell. The film only relaxes about the defect, and isn't melted or annealed with it, so an impurity that was there during growth may be bonded otherwise. Our plane-wave PAW DFT code relaxed each charge at fixed volume and spin, first in r²SCAN (500 eV) from distorted starts and from the neighbouring charges' structures, and then in HSE06 (450 eV) from the best of those, at the k-point (¼, ¼, ¼), with Γ too for the band edges. Spin–orbit coupling and zero-point motion are left out. Charged cells have Kumagai and Oba's correction, and vertical levels that of Gake et al., both in our own code, with the film's dielectric constants from perturbation theory in r²SCAN, at Γ in one to three of its cells.", "known_error": "In our tests, mostly on vacancies, H and main-group guests in oxides and nitrides, a site's thermodynamic level in HSE06 moved by 0.05 eV in VASP at the same structures (root mean square), by 0.2 in a cell four times as large, and by 0.2 with 60% more starts, which moved a mean of six sites by 0.1. Most hardly moved, and a few by 1 eV or more. Those starts moved HSE06's vertical levels by 0.4 eV, and formation energies in both HSE06 and r²SCAN by 0.2, apart from two sites in Si₃N₄. Where we compared them, HSE06's gaps of such cells lay from about 1.5 eV under measured ones (SiO₂ and AlN) to about 1 over (Nb₂O₅), so whether a level near an edge is in a real film's gap isn't settled.", "check_against_measurements": "In HSE06, eleven vertical levels in amorphous oxides were 0.9 eV from measured absorption, photoemission and detrapping energies (root mean square), which misses our bar of 0.6, though an absorption also has the attraction that these leave out. The error in a change was 1.2 eV, against 2.1 for predicting none. HSE06's thermodynamic levels in two silicate glasses failed against redox potentials in melts: under 80% of pairs were in order, and changes were worse than predicting none. A melt compensates each charge and these cells don't, and the errors follow the defect's charge, by about 1 eV for each unit.", "definitions": "A level is the Fermi level at which two relaxed charges are equal in energy, whatever barrier lies between them. A vertical level keeps the atoms of its first charge, and has no attraction between electron and hole. Each method's edges are its own highest filled and lowest empty levels of the same cell with nothing added. They can be tail states, and they and the film's own traps can lie on the miscoordinated atoms that a fast quench leaves. U is the level at which a charge gains an electron less that at which it loses one. It is given only at sites where every carrier is on or beside the defect, and the spin on the Ca changes in both steps with no bond between anions made or broken, so its mean needn't be the difference of the mean levels. A carrier counts as spread if under about half of it lies in a sphere of 15 atoms' volume. So small a cell can't hold a shallow, hydrogen-like state. A state with no unpaired electron is spin-restricted. Each method has its own state of each charge, which is the lowest that it found, except that one with a spread carrier has to be 0.7 eV lower to count, and one with a carrier trapped elsewhere 0.5 eV. Charges that weren't tried can be lower, as the film itself can trap further carriers. A bond is any contact within 0.45 Å of the covalent radii's sum that no third atom bridges at over 80°. Formation energies have the Fermi level at the method's own valence edge, and exchange atoms with fcc Ca and fcc Al. They leave out what the glass itself gained, where undoing the defect shows a gain. If the Ca held all the change, its formal valence would be the charge plus 3. An atom's spin or share is that in its Voronoi cell.", "charges_tried": ["0", "−1"], "site": "2 of 6", "place_angstrom": [8.09, 4.91, 1.52], "bonds_of_the_Al_that_was_there_in_r2scan": "O at 1.83, O at 1.84, O at 1.84, O at 1.91, O at 2.28, O at 2.31 Å", "the_host_cells_atoms_by_number_of_bonds_in_r2scan": {"Al": {"4": 13, "5": 8, "6": 7}, "Hf": {"6": 6, "7": 7, "8": 1}, "O": {"2": 2, "3": 49, "4": 19}}, "structure_before_relaxing_made_from_the_r2scan_host": {"lattice_angstrom": [[10.732, -0.236, -0.228], [-0.23, 10.615, 0.02], [-0.227, 0.023, 10.949]], "positions_angstrom": {"Al1": [4.7, 9.43, 9.65], "Al2": [2.92, 1.14, 8.83], "Al3": [5.49, 3.4, 0.52], "Al4": [5.31, 6.59, 3.25], "Al5": [2.24, 4.52, 8.93], "Al6": [5.73, 9.26, 7.14], "Al7": [6.22, 8.2, 0.74], "Al8": [2.58, 7.55, 4.81], "Al9": [5.25, 9.54, 4.17], "Al10": [9.05, 7.23, 0.06], "Al11": [7.95, 2.32, 3.15], "Al12": [4.5, 2.11, 3.25], "Al13": [7.86, 7.38, 3.32], "Al14": [5.04, 6.18, 6.59], "Al15": [5.91, 1.43, 9.15], "Al16": [9.43, 2.27, 7.7], "Al17": [-0.6, 1.37, 5.15], "Al18": [4.65, 0.27, 1.13], "Al19": [2.67, 4.89, 3.55], "Al20": [5.08, 3.78, 8.22], "Al21": [10.55, 3.86, 3.59], "Al22": [0.62, 2.43, 10.45], "Al23": [1.06, 1.83, 2.57], "Al24": [8.66, 4.99, 9.36], "Al25": [5.43, 4.01, 4.84], "Al26": [6.66, 6.83, 8.88], "Al27": [0.74, 5.28, 6.14], "Hf28": [8.53, -0.19, 9.1], "Hf29": [0.55, 10.45, 7.16], "Hf30": [2.9, 3.01, 6.3], "Hf31": [6.69, 1.67, 5.87], "Hf32": [3.79, 6.57, 0.07], "Hf33": [2.6, 7.97, 8.03], "Hf34": [10.46, 7.96, 4.89], "Hf35": [9.47, 9.7, 1.72], "Hf36": [1.23, 9.52, 10.48], "Hf37": [2.37, 10.08, 3.18], "Hf38": [0.43, 5.35, 0.76], "Hf39": [8.85, 2.06, 0.38], "Hf40": [9.8, 7.6, 8.19], "Hf41": [8.47, 5.2, 6.17], "O42": [7.37, 1.32, 10.04], "O43": [5.61, 3.12, 9.79], "O44": [8.56, 1.0, 2.12], "O45": [9.34, 3.96, -0.15], "O46": [6.26, 10.12, 8.63], "O47": [1.96, 6.53, 0.77], "O48": [9.52, 6.05, 1.44], "O49": [4.96, 7.33, 1.59], "O50": [9.13, 8.64, 3.42], "O51": [10.24, 9.81, 8.72], "O52": [1.07, 6.51, 4.94], "O53": [5.51, 7.72, 10.0], "O54": [2.69, 1.59, 3.19], "O55": [4.2, 3.96, 3.42], "O56": [10.38, 6.22, 6.79], "O57": [1.9, 4.11, 4.96], "O58": [4.45, 4.78, 0.48], "O59": [4.18, 9.16, 7.9], "O60": [0.35, -0.11, 5.1], "O61": [10.02, 4.21, 5.24], "O62": [8.95, 3.92, 7.9], "O63": [4.89, 0.15, 2.99], "O64": [1.16, 4.1, 10.24], "O65": [5.64, 5.45, 8.22], "O66": [8.44, 1.53, 4.71], "O67": [5.61, 9.82, 0.44], "O68": [3.46, 6.46, 3.61], "O69": [-0.24, 8.7, 0.62], "O70": [7.01, 5.95, 2.56], "O71": [1.09, 4.65, 2.64], "O72": [3.33, 3.12, 8.55], "O73": [2.4, 1.25, 7.08], "O74": [1.44, 8.68, 6.45], "O75": [8.18, 8.29, 9.41], "O76": [8.15, 6.2, 7.97], "O77": [7.16, 3.35, 1.19], "O78": [6.3, 2.51, 3.73], "O79": [7.91, 8.2, 1.21], "O80": [7.03, 3.76, 5.82], "O81": [9.57, 8.8, 6.56], "O82": [0.73, 0.12, 2.37], "O83": [0.29, 2.5, 1.15], "O84": [4.73, 2.02, 1.36], "O85": [9.45, 0.06, -0.01], "O86": [5.92, 10.25, 5.67], "O87": [3.42, 6.95, 6.39], "O88": [2.99, 6.09, 9.05], "O89": [5.65, 2.14, 7.56], "O90": [9.93, 6.18, 9.88], "O91": [-0.16, 1.77, 6.82], "O92": [1.49, 4.33, 7.38], "O93": [4.53, 2.18, 5.2], "O94": [6.24, 8.18, 3.67], "O95": [9.89, 1.83, 9.33], "O96": [4.4, 0.63, 9.7], "O97": [8.98, 3.76, 2.75], "O98": [2.82, 10.04, 1.22], "O99": [1.99, 10.06, 8.61], "O100": [8.11, 1.12, 7.39], "O101": [6.15, 7.59, 7.14], "O102": [7.46, 5.95, 10.43], "O103": [1.76, 1.18, 10.21], "O104": [3.13, 8.56, 10.18], "O105": [1.31, 8.53, 3.74], "O106": [0.9, 7.92, 9.18], "O107": [0.13, 2.37, 3.92], "O108": [3.63, 9.02, 4.52], "O109": [5.69, 5.81, 4.9], "O110": [8.69, 6.62, 4.74], "O111": [4.43, 4.34, 6.48], "Ca112": [8.09, 4.91, 1.52]}}, "gap_in_hse06_ev": 5.89, "gap_in_r2scan_ev": 4.81, "levels": [{"charges": "0/−1", "above_valence_edge_in_hse06_ev": 0.91, "below_conduction_edge_in_hse06_ev": 4.98, "above_valence_edge_in_r2scan_ev": 0.28, "notes_on_hse06": ["Here the spin changes on the atoms beside the Ca, and hardly on the Ca itself."]}], "vertical_levels": [{"from_charge": "0", "to_charge": "−1", "above_valence_edge_in_hse06_ev": 2.4, "below_conduction_edge_in_hse06_ev": 3.49}], "states_in_hse06": [{"charge": "0", "unpaired_electrons": 1, "carriers": "on or beside the defect", "lowest_of_the_charges_tried_at_fermi_levels": "below 0.91 eV", "formation_energy_in_r2scan_ev": 2.64, "bonds_of_the_added_Ca": "O at 2.25, O at 2.25, O at 2.25, O at 2.26, O at 2.28, O at 2.44 Å", "atoms_with_most_spin": [{"atom": "O70", "spin": 0.67, "from_the_added_atom_angstrom": 2.2, "bonds": "Al at 1.84, Al at 1.85, Ca at 2.25 Å"}, {"atom": "O109", "spin": 0.25, "from_the_added_atom_angstrom": 4.2, "bonds": "Al at 1.86, Al at 1.87, Al at 1.90 Å"}], "other_minima": [{"uncorrected_energy_over_this_in_hse06_ev": 0.11, "unpaired_electrons": 1}], "unpaired_electrons_tried_in_either_method": [1], "starts": {"HSE06": 3, "r²SCAN": 10}, "largest_force_ev_per_angstrom": 0.017, "relaxed_positions_of_atoms_that_moved_over_0.15_angstrom": {"Al3": [5.48, 3.24, 0.54], "Al4": [5.1, 6.81, 3.34], "Al9": [5.09, 9.7, 4.3], "Al11": [7.82, 2.22, 3.02], "Al13": [7.68, 7.59, 3.73], "O42": [7.45, 1.37, 9.91], "O44": [8.61, 0.85, 2.14], "O47": [2.12, 6.28, 0.81], "O48": [9.73, 6.15, 1.37], "O50": [9.01, 8.71, 3.5], "O58": [4.87, 4.86, 0.59], "O70": [6.8, 6.16, 2.98], "O77": [7.09, 2.81, 1.24], "O84": [4.52, 2.02, 1.36], "O86": [5.83, 10.33, 5.76], "O94": [6.08, 8.34, 3.86], "O97": [8.93, 3.58, 2.74], "O102": [7.52, 6.01, 10.3], "O108": [3.5, 9.1, 4.58], "O110": [8.61, 6.69, 4.89], "Ca112": [7.81, 4.97, 1.36]}}, {"charge": "−1", "unpaired_electrons": 0, "lowest_of_the_charges_tried_at_fermi_levels": "above 0.91 eV", "formation_energy_in_r2scan_ev": 2.92, "correction_included_in_hse06_ev": 0.04, "bonds_of_the_added_Ca": "O at 2.12, O at 2.26, O at 2.27, O at 2.27, O at 2.30, O at 2.47 Å", "unpaired_electrons_tried_in_either_method": [0], "starts": {"HSE06": 1, "r²SCAN": 7}, "largest_force_ev_per_angstrom": 0.035, "relaxed_positions_of_atoms_that_moved_over_0.15_angstrom": {"Al3": [5.48, 3.24, 0.55], "Al4": [5.22, 6.74, 3.33], "Al9": [5.11, 9.66, 4.29], "Al11": [7.83, 2.2, 3.01], "Al13": [7.7, 7.5, 3.65], "O42": [7.46, 1.37, 9.92], "O44": [8.61, 0.83, 2.13], "O47": [2.1, 6.31, 0.8], "O48": [9.73, 6.17, 1.35], "O49": [4.92, 7.47, 1.63], "O58": [4.83, 4.86, 0.59], "O70": [6.86, 6.24, 2.79], "O77": [7.09, 2.81, 1.24], "O79": [7.95, 8.27, 1.02], "O84": [4.53, 2.01, 1.37], "O86": [5.83, 10.33, 5.76], "O94": [6.12, 8.34, 3.87], "O97": [8.97, 3.54, 2.69], "O102": [7.53, 6.02, 10.28], "O108": [3.51, 9.1, 4.59], "O110": [8.66, 6.69, 4.88], "Ca112": [7.81, 4.99, 1.37]}}]}